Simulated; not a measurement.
{"formula": "KOsCl2F6", "space_group": "Pmmn", "property": "effective masses", "method": {"name": "r²SCAN+rVV10 without spin–orbit coupling or phonons, as the bare bands' conductivity masses, averaged over each edge's carriers at 300 K", "program": "The DFT code and BoltzTraP2 26.3.1"}, "notes": ["The layers lie in the ab plane.", "A carrier's mass is the harmonic mean over directions.", "The distance to the next band is the least at one k-point, among the states within 0.1 eV of the edge.", "Spin–orbit coupling on its heavy atoms can change the masses markedly.", "The moments are held in their order, which a real crystal may have lost at 300 K. Another order, even of nearly the same energy, can halve or double a heavy mass.", "Values are capped at 50 mₑ. A heavier mass is only rough, and the interpolation's noise can make it far too light.", "The remaining notes are on the crystal's structure and ground state.", "Without a U, the gap in r²SCAN+rVV10 of a compound with moments on an open d shell can be several times too narrow.", "With spin–orbit coupling a gap in r²SCAN+rVV10 is usually too narrow, so it needn't be nearer the real one than the gap without.", "The magnetic orders were compared without spin–orbit coupling, which is strong on Os, and can change which is lowest.", "r²SCAN+rVV10 can choose the wrong magnetic order, or give one to a crystal that really has none."], "caution": "Some of these results are doubtful; see the notes after them.", "structure": {"origin_choice": 2, "cell": {"a": 6.015, "b": 8.841, "c": 8.038}, "sites": [["K", "2a", 0.25, 0.25, 0.2018], ["Os", "2b", 0.25, 0.75, 0.2141], ["Cl", "4e", 0.25, 0.6368, 0.7022], ["F", "4e", 0.25, 0.5364, 0.2133], ["F", "4f", 0.5245, 0.25, 0.6246], ["F", "4f", 0.5263, 0.25, 0.952]], "relaxed_in": "r²SCAN+rVV10", "starting_structure": "a calculated one from the Alexandria database"}, "values": {"electron_mass_mₑ": "over 50", "electron_masses_by_direction_mₑ": {"along b": 26, "along c": "over 50", "along a": "over 50"}, "electron_mass_within_layers_mₑ": "over 50", "electron_density_of_states_mass_mₑ": 20, "effective_density_of_conduction_states_at_300_K_per_cm3": 2.2e+21, "distance_to_the_next_conduction_band_of_its_spin_eV": 0.0, "hole_mass_mₑ": 26, "hole_masses_by_direction_mₑ": {"along c": 9.0, "along b": "over 50", "along a": "over 50"}, "hole_mass_within_layers_mₑ": "over 50", "hole_density_of_states_mass_mₑ": 18, "effective_density_of_valence_states_at_300_K_per_cm3": 2e+21, "distance_to_the_next_valence_band_of_its_spin_eV": 0.0}, "ground_state": {"method": "r²SCAN+rVV10", "program": "dft", "energy_above_hull_meV_per_atom": 81, "magnetic_order": "antiferromagnetic"}, "notes_on_the_results": {"notes": ["Electrons: 25.9 mₑ along b, 210 along c and 4400 along a, with a harmonic mean of 69. Within the layers the mass runs from 25.9 mₑ along b to 4400 along a, with a harmonic mean of 51, or 34.1 with the heavier counted as 50. Their density-of-states mass, with all bands and valleys, is 19.8 mₑ. At the edge's own wavevector, the next band of its spin lies 0.02 eV higher. Among the states within 0.1 eV of the edge, that vertical distance falls to zero.", "Holes: 8.96 mₑ along c, 840 along b and 1200 along a, with a harmonic mean of 26.4. Within the layers the mass runs from 840 mₑ along b to 1200 along a, with a harmonic mean of 980. Their density-of-states mass, with all bands and valleys, is 18.2 mₑ. Two bands of one spin meet at the edge, to within 5 meV.", "The gap of these bands, 2.14 eV, is well under HSE06's, 3.70, so their edges may be other states than the real ones, or have other shapes.", "The magnetic cell is twice as large as the crystal's primitive cell. That folds the bands, so the next band can be the same one, brought from another wavevector.", "The remaining notes are on the crystal's structure and ground state.", "The crystal's relaxation moved far from the starting structure.", "The ground state's band edges weren't searched for again with spin–orbit coupling, so its gap with that may be too wide."], "on_the_method": {"known_error": "We have no test on magnets or on bands as narrow as its electrons' and holes', whose masses depend strongly on the functional, and whose real carriers often hop as small polarons."}}, "run_times": {"this_property": ["r²SCAN+rVV10 single point with band energies, 6 runs (40 atoms, 64 k-points, spin-polarised): from 87 s (bands at 26 k-points) to 6.6 min (bands at 160 k-points) on 16 vCPUs (Intel Xeon), summing to 24 min.", "BoltzTraP2, band interpolation and Boltzmann transport (40 atoms, 32 bands, 90 irreducible k-points): 5 s on 4 vCPUs (Intel Xeon).", "Together these used 6.5 vCPU-hours."]}}